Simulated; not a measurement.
{"formula": "Eu", "space_group": "P6_3/mmc", "property": "optical response and colour of a metal", "method": {"name": "r²SCAN", "program": "dft", "known_error": "In our tests on 21 metals, its reflectance near 633 nm missed the measured one by 4 percentage points in the median, but by 19 to 28 in copper, TiN and AuAl₂, and in an earlier test by 38 in VN."}, "notes": ["The spectrum is that of independent particles, without local fields or spin–orbit coupling. The free electrons' damping isn't calculated, but taken as 0.1 eV. The transitions between bands are smeared by 0.1 eV, and their lifetimes, which would smooth peaks and dips, are left out.", "A reflectance is a flat surface's at normal incidence, and the colour is that of its mirror reflection in daylight. They and ε are means over polarisations. The film is free-standing and has that mean ε, and the sunlight is AM1.5G. The sphere is far smaller than the wavelength, and a value for a range is a mean over photon energy.", "The lowest plasmon is taken as the first energy at which ε₁ rises through zero with an ε₂ under 2, or under 5 if that zero is sharp. The strongest peak of energy loss can lie far higher.", "The remaining notes are on the crystal's structure and ground state.", "r²SCAN puts Eu's filled 4f levels too high, which narrows the gap of a compound of divalent Eu or closes it, and its volume can be 5% too small.", "r²SCAN can choose the wrong magnetic order in a metal."], "caution": "Some of these results are doubtful; see the notes after them.", "values": {"unscreened_plasma_energy_of_free_electrons_eV": 1.66, "least_unscreened_plasma_energy_over_polarisations_eV": 1.25, "polarisation_of_plasmon_and_onset": "across c", "lowest_plasmon_eV": 4.85, "interband_onset_eV": null, "width_of_clear_window_above_plasmon_eV": 0.0, "reflectance_percent": {"450 nm": 50, "550 nm": 49, "633 nm": 50, "650 nm": 50}, "permittivity_at_633_nm": {"ε1": -1.6, "ε2": 14}, "interband_ε2": {"0.5 eV": 25, "0.75 eV": 26, "1 eV": 22, "1.25 eV": 20, "1.5 eV": 21, "2 eV": 13, "3 eV": 6.9, "5 eV": 2.0}, "plasmonic_quality_−ε1/ε2_at_633_nm": 0.12, "colour_CIELAB": {"L*": 76, "a*": 1, "b*": 0, "C*": 1}, "sunlight_absorbed_by_an_opaque_piece_percent": 49, "daylight_through_a_10_nm_film_percent": 36, "width_of_hyperbolic_range_eV": 0.0, "absorption_of_a_small_sphere_in_water_um2_per_um3": {"400 to 700 nm": 28, "700 to 1350 nm": 7.0}, "mean_interband_ε2_from_800_to_2500_nm": 22}, "structure": {"cell": {"a": 3.943, "c": 6.345}, "sites": [["Eu", "2c", "1/3", "2/3", 0.25]], "relaxed_in": "r²SCAN", "starting_structure": "a calculated one from the Materials Project"}, "ground_state": {"method": "r²SCAN", "program": "dft", "energy_above_hull_meV_per_atom": 7, "magnetic_order": "antiferromagnetic"}, "notes_on_the_results": {"notes": ["The free electrons' plasma energy is 1.66 eV (1.8 across c and 1.3 along c). The plasmon is given for light polarised across c, where the crystal conducts best. That polarisation's ε₁ first rises through zero at 0.52 eV, but with an ε₂ of 27 that is too damped to count as a plasmon. The lowest zero that is sharp, or has little loss, is the plasmon at 4.85 eV. By axis, the lowest plasmons are: 4.85 eV (a zero at 0.52 eV is too damped) across c and 6.16 eV (a zero at 0.28 eV is too damped) along c.", "Up to 8 eV, the mean ε₂ of the transitions between bands has local peaks of 2.5 at 5.2 eV and 2.3 at 7.5 eV. For light polarised across c, the ε₂ of the transitions between bands is already over 1 at 0.3 eV, the lowest energy that is looked at, so no onset is given. It is over 1 at the plasmon, so no clear window, in which it would stay under 1, opens there.", "Between 0.5 and 5 eV, a small sphere of it in water absorbs with its most prominent peak at 4.03 eV, where its cross-section for each volume is 122 μm² per μm³ and ε is −2.9 + 3.0i for the polarisation that absorbs most. The sphere's plasmon needs ε₁ near −3.5 and a small ε₂.", "From 6.16 eV to 6.72 eV, ε₁ is negative for one polarisation and positive for another, and that is the widest of several such stretches. But to count as hyperbolic it has to be larger in size than ε₂ in both, and no such range is 0.05 eV wide. Within that stretch it comes nearest at 6.49 eV, where ε is −0.34 + 1.8i across c and 0.25 + 1.3i along c.", "These are the figures of the magnetic order that is given, and can change much with that order. The plasma energy and colour can be far off if the moments are false. Its magnetic order, with its orbitals, has less symmetry than the structure, and so adds to any difference between polarisations. Domains, or warmth, would average that part out. r²SCAN misplaces the f levels of Eu, so the transitions from or to them are unreliable.", "The remaining notes are on the crystal's structure and ground state.", "The crystal's relaxation began in space group Cmcm with 2 atoms in the primitive cell, and ended within 0.03 Å of the higher symmetry of space group P6_3/mmc.", "In its magnetic order, a distortion shifts atoms by up to 0.08 Å, which is averaged out in the structure that is given.", "r²SCAN puts another form of this element lower, and its energy above the hull is measured from that."]}, "run_times": {"this_property": ["r²SCAN single point with independent-particle optics (4 atoms, 1,296 k-points, 324-point k-mesh for the optics, 128 bands, k·p interpolation between the k-points, spin-polarised): 1.8 min on 16 vCPUs (AMD EPYC)."]}}